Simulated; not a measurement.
{"formula": "Mg2Ni3Sn2", "space_group": "R3m", "property": "optical response and colour of a metal", "method": {"name": "r²SCAN", "program": "dft", "known_error": "In our tests on 21 metals, its reflectance near 633 nm missed the measured one by 4 percentage points in the median, but by 19 to 28 in copper, TiN and AuAl₂, and in an earlier test by 38 in VN."}, "notes": ["The spectrum is that of independent particles, without local fields or spin–orbit coupling. The free electrons' damping isn't calculated, but taken as 0.1 eV. The transitions between bands are smeared by 0.1 eV, and their lifetimes, which would smooth peaks and dips, are left out.", "A reflectance is a flat surface's at normal incidence, and the colour is that of its mirror reflection in daylight. They and ε are means over polarisations. The film is free-standing and has that mean ε, and the sunlight is AM1.5G. The sphere is far smaller than the wavelength, and a value for a range is a mean over photon energy. The dip is the lowest clear local minimum from 390 to 750 nm, and its place is only rough.", "The lowest plasmon is taken as the first energy at which ε₁ rises through zero with an ε₂ under 2, or under 5 if that zero is sharp. The strongest peak of energy loss can lie far higher. Over 8 eV ε₁ often grazes zero, so the plasmon can be many eV wide, and another zero could have counted. Its energy hasn't been tested against measurement."], "values": {"unscreened_plasma_energy_of_free_electrons_eV": 5.14, "least_unscreened_plasma_energy_over_polarisations_eV": 4.55, "polarisation_of_plasmon_and_onset": "across c", "lowest_plasmon_eV": 14.83, "interband_onset_eV": null, "reflectance_percent": {"450 nm": 37, "550 nm": 37, "633 nm": 49, "650 nm": 51}, "permittivity_at_633_nm": {"ε1": -3.0, "ε2": 9.3}, "dip_in_reflectance": {"wavelength_nm": 480, "reflectance_percent": 32}, "interband_ε2": {"0.5 eV": 66, "0.75 eV": 29, "1 eV": 24, "1.25 eV": 18, "1.5 eV": 10, "2 eV": 8.8, "3 eV": 16, "5 eV": 8.5}, "plasmonic_quality_−ε1/ε2_at_633_nm": 0.33, "colour_CIELAB": {"L*": 69, "a*": 10, "b*": 3, "C*": 11}, "sunlight_absorbed_by_an_opaque_piece_percent": 41, "daylight_through_a_10_nm_film_percent": 46, "width_of_hyperbolic_range_eV": 0.0, "absorption_of_a_small_sphere_in_water_um2_per_um3": {"400 to 700 nm": 19, "700 to 1350 nm": 7.5}, "mean_interband_ε2_from_800_to_2500_nm": 26}, "structure": {"cell": {"a": 4.31, "c": 20.846}, "sites": [["Mg", "3a", 0, 0, 0], ["Mg", "3a", 0, 0, 0.4903], ["Ni", "3a", 0, 0, 0.125], ["Ni", "3a", 0, 0, 0.6166], ["Ni", "3a", 0, 0, 0.8712], ["Sn", "3a", 0, 0, 0.2485], ["Sn", "3a", 0, 0, 0.7438]], "relaxed_in": "r²SCAN", "starting_structure": "a calculated one from the Open Quantum Materials Database"}, "ground_state": {"method": "r²SCAN", "program": "dft", "energy_above_hull_meV_per_atom": 0, "magnetic_order": "none"}, "notes_on_the_results": {"notes": ["The free electrons' plasma energy is 5.14 eV (5.4 across c and 4.5 along c). The plasmon is given for light polarised across c, where the crystal conducts best. That polarisation's ε₁ first rises through zero at 2.21 eV, but with an ε₂ of 8.0 that is too damped to count as a plasmon. The lowest zero that is sharp, or has little loss, is the plasmon at 14.83 eV.", "Up to 8 eV, the mean ε₂ of the transitions between bands has local peaks of 17 at 3.2 eV and 9.1 at 5.4 eV. For light polarised across c, the ε₂ of the transitions between bands is already over 1 at 0.3 eV, the lowest energy that is looked at, so no onset is given. A clear window, in which it stays under 1 just above the plasmon, is looked for only where the plasmon lies under 5 eV.", "Between 0.5 and 5 eV, a small sphere of it in water absorbs with its most prominent peak at 2.16 eV, where its cross-section for each volume is 25 μm² per μm³ and ε is −0.70 + 8.2i. By 5 eV that cross-section has risen further, to 52. The sphere's plasmon needs ε₁ near −3.5 and a small ε₂.", "From 5.11 eV to 5.26 eV, ε₁ is negative for one polarisation and positive for another, and that is the widest of several such stretches. But to count as hyperbolic it has to be larger in size than ε₂ in both, and no such range is 0.05 eV wide. Within that stretch it comes nearest at 5.15 eV, where ε is 0.24 + 8.5i across c and −0.33 + 9.5i along c."]}, "run_times": {"this_property": ["r²SCAN single point with independent-particle optics (7 atoms, 500 k-points, 50 empty bands, k·p interpolation between the k-points): 59 min on 4 vCPUs (AMD EPYC)."]}}